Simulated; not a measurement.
{"conductor": "MoSi2 (C11b)", "space_group": "I4/mmm (139)", "shape": "a free-standing (101) film with both faces ending in Si that, as cut, lies 0.99 Å above the next layer, of Mo", "atoms_in_the_bare_cut's_repeat": "Mo4Si8", "cover_on_the_upper_face": "Cl", "nominal_thickness_nm_at_r²SCAN's_lattice": 1.19, "series": ["The (101) films of MoSi2 (C11b) with both faces ending in Si that, as cut, lies 0.99 Å above the next layer, of Mo, with Cl on the upper face", "Covers on the 1.19 nm (101) film of MoSi2 (C11b) with both faces ending in Si that, as cut, lies 0.99 Å above the next layer, of Mo"], "about": "The ballistic conductance counts the channels that are open along the current, with the atoms at rest. It's the most that this perfect periodic structure could pass, with ideal contacts, and isn't a resistivity: a real line conducts far less once it's longer than a mean free path, and roughness can scatter its surface's states most.", "method": "Plane-wave PAW DFT in VASP, in r²SCAN, PBEsol and RPBE, at 450 eV, with the datasets Si, Cl and Mo_pv, about 13 Å of vacuum and no dipole correction. The structure is r²SCAN's, and in PBEsol and RPBE it's scaled evenly to that method's own bulk volume, without being relaxed again. The self-consistent run, which gives the work function, has a Gaussian smearing of 0.06 eV, and k-points that span 60 Å or more. In its fixed potential we took the bands and their slopes at 717 k-points in r²SCAN, on a mesh that is 2 times as fine near the Fermi level. Our own script then continued each level linearly across its cell of that mesh, found the chemical potential at 300 K, and averaged the number of open channels over the electrons' energies. The bulk's values are calculated likewise, along the same direction. The nominal thickness is that of a layer that holds the conductor's atoms at the bulk's mean volume for an atom. The adsorption energy is over the bare film and half of a molecule of Cl2, at 0 K and with no zero-point energy, so a negative one binds. 1 fΩ m² is 10⁻¹⁵ Ω m², and one quantum is 77.5 µS.", "structure_found_by": "It's a flat cut through the crystal. It keeps r²SCAN's bulk lattice along its plane, in the shortest repeat. PBEsol relaxed all its atoms, both as cut and from a shaken start with no symmetry. The shaken one ended no lower, to within 5 meV, so r²SCAN then relaxed the other. Longer repeats and other packings weren't searched, so it needn't be the lowest form, and a real film might reconstruct or break up. One Cl atom in each repeat was then set on the upper face at 6 places in turn, and the whole film was shaken and relaxed in PBEsol. Those ended up to 0.57 eV apart, and r²SCAN relaxed the lowest, in any symmetry that it nearly had and that cost it no energy. Other coverages, other orders and starts beneath the face weren't tried. The cover has one atom in each repeat of the bare film, or 7.4 per nm². It's perfectly ordered, so it changes the bands but scatters nothing. Its atoms lie 3.2 Å apart, in rows that are 4.2 Å apart and run at 0° to [010] and 69° to [1-1-1]. r²SCAN's relaxation has 0.1 eV of smearing, and k-points that span 40 Å or more. With those it also tried a start with parallel moments and one with mixed signs. No moment of 0.1 μB stayed that lowers the cell by 3 meV, so the final runs start with no spin.", "tests": "Our sums gave free electrons' exact conductance within 1% in one, two and three dimensions, but they can miscount at a node or a small gap, usually upwards, unless the mesh there is very fine. Several metals' bulk conductances are within about 1% of those that a second code, our DFT code, gave by another method, and CoSi's and CuAl2's within 3%. A finer mesh moved most tested bulks' by at most about 1%. In seven films, of Cu, Ru, Mo, NiAl, MoP, CoSi and NbAs, a cutoff of 600 eV, 5 Å more vacuum, denser k-points or a finer mesh for the bands moved r²SCAN's conductance by at most 1.1%, its excess energy by 0.4% and its work function by 0.03 eV (0.7%). ", "lab_check": "The conductance hasn't been checked against measurements. The work functions missed our check, on 24 clean faces of ten elements, in films of 1.5 nm or more, against Derry, Kern and Worth's recommended values (as arXiv:1902.07811 quotes them). On average r²SCAN's were 0.28 eV (5.9%) off, PBEsol's 0.20 eV (4.2%) and RPBE's 0.41 eV (8.7%), mostly too low, where our mark was 5%. Their changes between faces were 38 to 43% off, against a mark of 35%, though about 89% had the right sign.", "results": {"r²SCAN": {"ballistic_conductance_along": {"[010]": {"in_quanta_of_2e2_over_h_per_nm_of_width": 4.27, "per_area_of_the_cross_section_per_fOhm_m2": 0.279, "the_bulk's_per_fOhm_m2": 0.108, "over_the_bulk's": 2.58, "over_the_bare_film's": 0.572, "quanta_with_the_chemical_potential_shifted_by_eV": {"-0.2": 5.61, "-0.1": 4.89, "+0.1": 4.0, "+0.2": 3.59}, "conductivity_over_the_bulk's_if_all_states_had_one_lifetime": 1.89}, "[1-1-1]": {"in_quanta_of_2e2_over_h_per_nm_of_width": 3.41, "per_area_of_the_cross_section_per_fOhm_m2": 0.223, "the_bulk's_per_fOhm_m2": 0.135, "over_the_bulk's": 1.65, "over_the_bare_film's": 0.547, "quanta_with_the_chemical_potential_shifted_by_eV": {"-0.2": 3.45, "-0.1": 3.43, "+0.1": 3.1, "+0.2": 2.73}, "conductivity_over_the_bulk's_if_all_states_had_one_lifetime": 0.928}}, "density_of_states_at_the_chemical_potential_per_eV_and_atom_of_the_conductor": 0.218, "the_bulk's_density_of_states": 0.0679, "mean_of_the_two_faces'_work_functions_eV": 4.63, "adsorption_energy_eV_per_atom": -2.44}, "PBEsol": {"lengths_scaled_by": 0.9975, "ballistic_conductance_along": {"[010]": {"in_quanta_of_2e2_over_h_per_nm_of_width": 4.45, "per_area_of_the_cross_section_per_fOhm_m2": 0.292, "the_bulk's_per_fOhm_m2": 0.118, "over_the_bulk's": 2.48, "over_the_bare_film's": 0.588, "quanta_with_the_chemical_potential_shifted_by_eV": {"-0.2": 5.74, "-0.1": 5.48, "+0.1": 3.95, "+0.2": 3.49}, "conductivity_over_the_bulk's_if_all_states_had_one_lifetime": 1.76}, "[1-1-1]": {"in_quanta_of_2e2_over_h_per_nm_of_width": 3.5, "per_area_of_the_cross_section_per_fOhm_m2": 0.23, "the_bulk's_per_fOhm_m2": 0.156, "over_the_bulk's": 1.48, "over_the_bare_film's": 0.554, "quanta_with_the_chemical_potential_shifted_by_eV": {"-0.2": 3.44, "-0.1": 3.66, "+0.1": 3.03, "+0.2": 2.61}, "conductivity_over_the_bulk's_if_all_states_had_one_lifetime": 0.799}}, "density_of_states_at_the_chemical_potential_per_eV_and_atom_of_the_conductor": 0.249, "the_bulk's_density_of_states": 0.0801, "mean_of_the_two_faces'_work_functions_eV": 4.57, "adsorption_energy_eV_per_atom": -2.36}, "RPBE": {"lengths_scaled_by": 1.0085, "ballistic_conductance_along": {"[010]": {"in_quanta_of_2e2_over_h_per_nm_of_width": 4.29, "per_area_of_the_cross_section_per_fOhm_m2": 0.278, "the_bulk's_per_fOhm_m2": 0.112, "over_the_bulk's": 2.49, "over_the_bare_film's": 0.573, "quanta_with_the_chemical_potential_shifted_by_eV": {"-0.2": 5.76, "-0.1": 5.27, "+0.1": 3.88, "+0.2": 3.44}, "conductivity_over_the_bulk's_if_all_states_had_one_lifetime": 1.78}, "[1-1-1]": {"in_quanta_of_2e2_over_h_per_nm_of_width": 3.45, "per_area_of_the_cross_section_per_fOhm_m2": 0.223, "the_bulk's_per_fOhm_m2": 0.145, "over_the_bulk's": 1.54, "over_the_bare_film's": 0.547, "quanta_with_the_chemical_potential_shifted_by_eV": {"-0.2": 3.48, "-0.1": 3.55, "+0.1": 3.0, "+0.2": 2.57}, "conductivity_over_the_bulk's_if_all_states_had_one_lifetime": 0.848}}, "density_of_states_at_the_chemical_potential_per_eV_and_atom_of_the_conductor": 0.252, "the_bulk's_density_of_states": 0.0802, "mean_of_the_two_faces'_work_functions_eV": 4.49, "adsorption_energy_eV_per_atom": -1.94}}, "agreement_on_the_conductance_per_area": {"[010]": {"range_across_methods_as_percent_of_their_mean": 5, "it_is": "above the bulk's in every method"}, "[1-1-1]": {"range_across_methods_as_percent_of_their_mean": 3, "it_is": "above the bulk's in every method"}}, "inside_the_film": {"about": "In r²SCAN. The shares of the conductance along [010] weigh each state by its projections on the atoms' spheres, which favour d orbitals.", "layers": 12, "spacings_of_the_top_layers_in_the_bulk_and_here_A": [[0.994, 0.777], [0.994, 0.988], [0.976, 0.938]], "the_cover": {"atoms_per_nm2": 7.4, "height_over_the_conductor's_highest_atom_A": 1.6, "bonds_within_1.25_times_its_shortest_A": {"Si": [2.13], "Mo": [2.63]}, "percent_of_the_conductance": 0.2}, "percent_of_the_conductance_by_layer_from_the_top": [["Si", 0.3], ["Mo", 6.6], ["Si", 0.4], ["Si", 0.4], ["Mo", 8.6], ["Si", 0.9], ["Si", 1.0], ["Mo", 20.3], ["Si", 2.1], ["Si", 2.3], ["Mo", 48.1], ["Si", 8.6]]}, "structure_in_r²SCAN": {"repeat_A": [[3.2033, 0.0, 0.0], [1.6017, 4.2253, 0.0]], "currents'_directions": {"[010]": [1.0, 0.0, 0.0], "[1-1-1]": [0.354, 0.935, 0.0]}, "atoms_A": [["Si", 1.711, 5.335, 7.613], ["Mo", 3.312, 3.569, 8.519], ["Si", 3.312, 6.028, 9.407], ["Si", 1.711, 4.203, 10.389], ["Mo", 0.109, 2.399, 11.435], ["Si", 3.312, 4.826, 12.385], ["Si", 1.711, 2.996, 13.361], ["Mo", 1.711, 5.425, 14.38], ["Si", 3.312, 3.638, 15.368], ["Si", 3.312, 6.049, 16.306], ["Mo", 1.711, 4.273, 17.294], ["Si", 0.109, 2.577, 18.07], ["Cl", 0.109, 1.176, 19.671]]}, "notes_on_the_results": {"doubts": ["Cl atoms this close in their rows probably repel one another, so they bind more weakly than in a sparser cover, and their overlap may be much of the change in conductance."]}, "run_times": ["r²SCAN relaxation of a bulk crystal, in VASP, 2 runs (3 atoms): 66 to 120 s each on 16 vCPUs (AMD EPYC).", "r²SCAN bands of a bulk crystal, in VASP (3 atoms): 1,870 s on 32 vCPUs (AMD EPYC).", "PBEsol relaxation of a bulk crystal, in VASP, 2 runs (3 atoms): 22 to 82 s each on 16 vCPUs (AMD EPYC).", "PBEsol bands of a bulk crystal, in VASP (3 atoms): 636 s on 32 vCPUs (AMD EPYC).", "RPBE relaxation of a bulk crystal, in VASP, 2 runs (3 atoms): 21 to 88 s each on 16 vCPUs (AMD EPYC).", "RPBE bands of a bulk crystal, in VASP (3 atoms): 575 s on 32 vCPUs (AMD EPYC).", "PBEsol relaxation of a film, in VASP, 9 runs (12 to 13 atoms): 90 to 1,726 s each on 16 vCPUs (AMD EPYC, Intel Xeon).", "r²SCAN relaxation of a film, in VASP, 2 runs (12 to 13 atoms): 971 to 1,163 s each on 16 vCPUs (AMD EPYC).", "r²SCAN single point of a film, in VASP, 5 runs (12 to 13 atoms): 350 to 1,008 s each on 16 vCPUs (AMD EPYC, Intel Xeon).", "r²SCAN bands of a film, in VASP, 2 runs (12 to 13 atoms): 4,235 to 5,272 s each on 16 vCPUs (AMD EPYC).", "r²SCAN single point of a bulk crystal, in VASP (3 atoms): 421 s on 16 vCPUs (AMD EPYC).", "PBEsol bands of a film, in VASP, 2 runs (12 to 13 atoms): 1,957 to 2,219 s each on 16 vCPUs (AMD EPYC, Intel Xeon).", "PBEsol single point of a bulk crystal, in VASP (3 atoms): 301 s on 16 vCPUs (AMD EPYC).", "RPBE bands of a film, in VASP, 2 runs (12 to 13 atoms): 2,077 to 3,140 s each on 16 vCPUs (AMD EPYC, Intel Xeon).", "RPBE single point of a bulk crystal, in VASP (3 atoms): 312 s on 16 vCPUs (AMD EPYC).", "r²SCAN relaxation of a molecule, in VASP, 2 runs (2 atoms): 20 to 36 s each on 16 vCPUs (Intel Xeon).", "r²SCAN single point of a molecule, in VASP (2 atoms): 18 s on 16 vCPUs (AMD EPYC).", "PBEsol single point of a film, in VASP (12 atoms): 190 s on 16 vCPUs (Intel Xeon).", "PBEsol relaxation of a molecule, in VASP, 2 runs (2 atoms): 10 to 11 s each on 16 vCPUs (Intel Xeon).", "PBEsol single point of a molecule, in VASP (2 atoms): 6 s on 16 vCPUs (Intel Xeon).", "RPBE single point of a film, in VASP (12 atoms): 386 s on 16 vCPUs (AMD EPYC).", "RPBE relaxation of a molecule, in VASP, 2 runs (2 atoms): 8 to 14 s each on 16 vCPUs (AMD EPYC).", "RPBE single point of a molecule, in VASP (2 atoms): 9 s on 16 vCPUs (AMD EPYC)."]}